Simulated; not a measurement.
{"material": "amorphous SiO₂/largely crystalline HfO₂ with an oxide layer of 50% Ba and 50% Ga", "family": "dipole layers between amorphous silica and largely crystalline hafnia", "design": {"dopant": "Ga", "codopant": "Ba", "share": 50}, "added_cations_1e14_per_cm2": {"Ba": 3.63, "Ga": 3.63}, "method": "Learned potentials made this structure. NEP89 quenched the two films, and PET-MAD relaxed them, and then, with every mass set to 25 u, melted the middle of the stack at 5000 K, held it at 3200 K for 4.5 ps, cooled it to 1400 K in 9 ps and then to 100 K, and relaxed it. r²SCAN at 500 eV (PAW, Γ point, dipole correction) then relaxed it for up to 12 steps, towards 0.12 eV/Å. Atoms tagged 0 stayed where the potentials put them, and those tagged 2 moved as one body. The undoped stacks' and crystalline oxides' values were calculated beforehand in the DFT code, with the same PAW files. A threshold shift is the vacuum step of a blank, which is the same stack with a layer of HfO₂, less this stack's.", "check_against_measurements": "This method missed its check: for six elements, differences between mean shifts were 0.32 V off, where 0.25 was allowed and predicting no change gives 0.44. That supports a large change's direction, and not its size. The other quantities are unchecked. No measured shift was compared for Ba. No measured shift was compared for Ga.", "limits": "There is no silicon channel, gate metal or fixed charge, and the layer was put at the interface by hand. The potentials have no explicit long-range electrostatics. PET-MAD's energies favour large dipoles more than r²SCAN's do, so it probably exaggerates differences between layers. The slab's free faces can set its gap. The melt's height is fixed by an assumed volume for each oxide, which the added thickness mostly repeats.", "note": "This is one small glass. Its step scatters from glass to glass by 0.6 to 1.2 V, depending on the layer, so only the mean of many is a prediction. A state's shares are as the DFT code divides it among the atoms, and another division would give other shares.", "zero_of_the_shifts": "The blank only adds HfO₂ to HfO₂, which should shift nothing, yet its vacuum step lies 0.26 ± 0.05 V from that of the stack with no layer, for an unknown cause. So the zero of these shifts is unsure by about that much, and those from the blank were mostly more negative than the measured ones.", "threshold_shift_of_all_cells_V": {"mean": -0.695, "standard_error": 0.082, "cells": 128, "mean_from_the_stack_with_no_layer": -0.43}, "r2SCAN": {"vacuum_step_hafnia_less_silica_eV": -1.539, "slab_gap_eV": 3.983, "highest_filled_state_shares": {"O": 0.94, "Si": 0.03, "Hf": 0.0, "Ba": 0.02, "Ga": 0.0}, "lowest_empty_state_shares": {"O": 0.47, "Si": 0.0, "Hf": 0.49, "Ba": 0.01, "Ga": 0.02}, "threshold_shift_V": 0.039, "largest_force_left_eV_per_angstrom": 0.052, "dopants": {"Ba": {"effective_coordination_number": 5.06, "oxygen_bond_angstrom": 2.726, "share_of_its_oxygens_on_Si": 0.71, "share_of_its_oxygens_on_Hf": 0.42}, "Ga": {"effective_coordination_number": 4.33, "oxygen_bond_angstrom": 1.898, "share_of_its_oxygens_on_Si": 0.24, "share_of_its_oxygens_on_Hf": 0.82}}, "Si_O_Si_bridges": 42, "oxygens_on_one_Si": 12, "O_O_bonds": 0}, "structure_from_the_learned_potentials": {"cell_angstrom": [10.5, 10.5, 29.0], "elements": "O Si O O O O Si O O O Si O O O Si O O Si O Si O Si O O O Si O Si Si O Si Si O O O O Si O O O O O Si O O O O O Si Si Si Si O O O O O O O O Si O O Si Si Si O O Si O Si O O Hf O Hf Hf Hf Hf O Hf O Hf Hf O O Hf O Hf O Hf O Hf O O Hf O O O Hf O Hf O O O O O O O O O O Hf O O O O O O O O O O O Hf Hf Hf O Hf O O Hf O O O O Hf O Hf O Hf O O O Ba Ga O Ba Ga Ba O Ga O O O O O O O Ga O Ba", "tags": "010100001001101001000101011101000010001111011110110101011011111010010011112211221221121212112222111112212221122121222111122212211112121112222121111111111111111111", "positions_angstrom": [[2.121, 7.28, 5.121], [6.572, 8.506, 9.824], [10.264, 1.556, 7.856], [7.219, 0.522, 16.45], [2.691, 8.242, 7.61], [8.355, 8.876, 6.676], [4.831, 10.38, 6.005], [0.05, 10.174, 5.895], [4.113, 7.314, 19.434], [6.27, 8.581, 8.243], [0.687, 0.964, 6.632], [4.105, 0.353, 12.285], [1.532, 2.713, 9.728], [10.127, 7.461, 5.492], [4.159, 9.346, 11.666], [0.096, 8.623, 7.908], [5.405, 4.219, 6.271], [5.523, 5.72, 10.076], [1.073, 3.748, 7.461], [0.381, 2.865, 8.615], [3.674, 9.359, 5.426], [9.187, 2.405, 10.939], [3.021, 3.514, 5.598], [8.084, 8.978, 10.164], [0.8, 4.905, 5.137], [6.465, 3.561, 11.808], [4.843, 6.532, 14.596], [6.098, 1.743, 16.559], [0.868, 6.426, 5.705], [6.222, 4.407, 13.155], [1.425, 3.586, 5.886], [3.498, 0.993, 8.227], [4.831, 1.484, 5.531], [4.603, 10.494, 7.597], [8.683, 0.914, 10.565], [6.742, 6.724, 6.514], [9.913, 8.779, 6.446], [4.023, 2.496, 7.829], [3.62, 1.001, 9.843], [1.037, 4.604, 11.702], [10.071, 8.033, 14.529], [1.092, 10.132, 13.484], [6.857, 8.356, 6.757], [6.597, 6.967, 10.294], [0.706, 7.847, 12.24], [9.566, 3.262, 9.578], [6.544, 4.529, 10.528], [1.055, 6.288, 7.323], [1.257, 8.523, 10.859], [5.36, 7.978, 14.078], [1.317, 7.613, 8.213], [0.043, 8.992, 13.317], [0.813, 2.128, 5.482], [9.184, 9.472, 12.477], [2.126, 0.716, 7.375], [5.372, 2.417, 11.454], [2.755, 2.535, 11.926], [6.137, 9.443, 5.761], [0.529, 9.998, 16.408], [1.302, 7.317, 9.779], [3.96, 1.654, 11.305], [0.03, 2.23, 11.837], [2.767, 9.047, 10.914], [5.452, 5.758, 6.884], [9.164, 9.925, 10.909], [3.242, 7.932, 6.093], [4.287, 6.706, 6.277], [5.417, 9.274, 10.657], [4.372, 2.923, 6.286], [5.309, 5.519, 8.491], [1.333, 3.113, 11.325], [4.175, 8.398, 12.973], [3.584, 3.854, 14.713], [5.505, 4.699, 15.084], [2.579, 3.408, 21.858], [4.33, 4.822, 22.344], [7.715, 6.452, 17.569], [9.534, 3.255, 19.728], [4.329, 10.07, 22.357], [6.084, 5.934, 22.064], [6.06, 8.441, 19.674], [9.578, 3.405, 21.862], [0.829, 4.82, 22.344], [2.559, 8.686, 19.785], [9.474, 1.902, 18.028], [2.579, 0.682, 22.061], [9.638, 8.442, 19.71], [4.328, 8.696, 23.829], [0.753, 0.663, 18.032], [7.825, 3.447, 23.817], [2.606, 3.902, 16.418], [7.354, 5.357, 15.909], [9.58, 2.154, 23.446], [2.578, 8.656, 21.874], [4.326, 3.45, 23.815], [0.83, 10.068, 22.357], [4.379, 4.904, 16.882], [6.324, 5.177, 18.589], [9.475, 9.894, 18.372], [0.588, 5.676, 18.258], [1.012, 5.064, 16.317], [7.831, 4.82, 22.347], [0.829, 6.254, 23.875], [4.19, 2.129, 19.457], [4.33, 1.011, 23.874], [6.076, 3.41, 21.86], [6.077, 8.658, 21.874], [0.667, 4.615, 20.165], [7.93, 4.479, 20.331], [0.83, 1.01, 23.876], [0.832, 3.449, 23.815], [7.865, 2.018, 20.096], [2.58, 7.401, 23.453], [4.381, 4.561, 20.202], [7.835, 6.254, 23.877], [9.579, 0.677, 22.066], [6.081, 0.683, 22.063], [7.762, 9.784, 20.231], [6.78, 7.944, 13.41], [0.968, 2.089, 19.641], [1.021, 7.34, 19.464], [9.581, 5.932, 22.06], [9.578, 8.654, 21.872], [4.329, 6.256, 23.873], [6.247, 3.507, 19.732], [7.828, 10.068, 22.359], [6.08, 2.158, 23.444], [9.361, 4.661, 18.161], [2.566, 3.271, 19.83], [7.992, 8.296, 16.424], [1.736, 2.121, 16.887], [2.58, 2.159, 23.443], [2.648, 10.134, 18.297], [2.578, 5.935, 22.059], [0.812, 9.8, 20.206], [7.901, 7.365, 19.544], [7.872, 0.67, 18.646], [7.83, 1.009, 23.879], [9.581, 7.401, 23.453], [0.83, 8.696, 23.829], [6.081, 7.403, 23.455], [4.351, 9.776, 20.245], [7.825, 8.694, 23.831], [2.476, 4.702, 18.407], [2.77, 5.88, 12.853], [9.803, 8.641, 16.256], [9.832, 7.231, 17.63], [9.046, 3.329, 15.831], [4.514, 5.709, 18.564], [2.894, 0.322, 14.907], [0.2, 9.668, 10.406], [6.413, 9.2, 16.565], [6.339, 2.793, 15.396], [8.028, 3.04, 11.887], [5.984, 10.054, 18.372], [5.153, 9.114, 15.263], [4.218, 5.874, 10.913], [6.6, 2.367, 18.005], [6.018, 7.614, 17.739], [4.287, 0.524, 18.573], [4.587, 1.226, 16.791], [8.354, 6.477, 12.488]]}, "structure_after_r2SCAN": {"cell_angstrom": [10.5, 10.5, 29.0], "elements": "O Si O O O O Si O O O Si O O O Si O O Si O Si O Si O O O Si O Si Si O Si Si O O O O Si O O O O O Si O O O O O Si Si Si Si O O O O O O O O Si O O Si Si Si O O Si O Si O O Hf O Hf Hf Hf Hf O Hf O Hf Hf O O Hf O Hf O Hf O Hf O O Hf O O O Hf O Hf O O O O O O O O O O Hf O O O O O O O O O O O Hf Hf Hf O Hf O O Hf O O O O Hf O Hf O Hf O O O Ba Ga O Ba Ga Ba O Ga O O O O O O O Ga O Ba", "tags": "010100001001101001000101011101000010001111011110110101011011111010010011112211221221121212112222111112212221122121222111122212211112121112222121111111111111111111", "positions_angstrom": [[2.121, 7.28, 5.121], [6.687, 8.422, 9.803], [10.264, 1.556, 7.856], [7.534, 0.253, 16.454], [2.691, 8.242, 7.61], [8.355, 8.876, 6.676], [4.831, 10.38, 6.005], [0.05, 10.174, 5.895], [4.431, 6.981, 19.443], [6.27, 8.581, 8.243], [0.687, 0.964, 6.632], [4.154, 0.231, 12.28], [1.542, 2.764, 9.731], [10.127, 7.461, 5.492], [4.32, 9.209, 11.707], [0.096, 8.623, 7.908], [5.405, 4.219, 6.271], [5.594, 5.651, 10.069], [1.073, 3.748, 7.461], [0.381, 2.865, 8.615], [3.674, 9.359, 5.426], [9.231, 2.26, 10.896], [3.021, 3.514, 5.598], [8.234, 8.825, 10.123], [0.8, 4.905, 5.137], [6.509, 3.422, 11.749], [5.048, 6.31, 14.621], [6.408, 1.473, 16.554], [0.868, 6.426, 5.705], [6.327, 4.226, 13.122], [1.425, 3.586, 5.886], [3.498, 0.993, 8.227], [4.831, 1.484, 5.531], [4.603, 10.494, 7.597], [8.79, 0.754, 10.512], [6.742, 6.724, 6.514], [9.913, 8.779, 6.446], [4.023, 2.496, 7.829], [3.589, 0.933, 9.842], [1.033, 4.492, 11.869], [10.24, 7.851, 14.511], [1.174, 10.036, 13.568], [6.857, 8.356, 6.757], [6.706, 6.87, 10.227], [0.876, 7.739, 12.256], [9.562, 3.211, 9.587], [6.591, 4.424, 10.49], [1.055, 6.288, 7.323], [1.415, 8.413, 10.88], [5.616, 7.726, 14.062], [1.317, 7.613, 8.213], [0.173, 8.862, 13.33], [0.813, 2.128, 5.482], [9.317, 9.317, 12.457], [2.126, 0.716, 7.375], [5.393, 2.301, 11.398], [2.785, 2.449, 11.922], [6.137, 9.443, 5.761], [0.937, 9.586, 16.489], [1.349, 7.246, 9.762], [3.973, 1.539, 11.309], [0.078, 2.095, 11.788], [2.949, 8.852, 10.942], [5.452, 5.758, 6.884], [9.305, 9.782, 10.892], [3.242, 7.932, 6.093], [4.287, 6.706, 6.277], [5.596, 9.196, 10.721], [4.372, 2.923, 6.286], [5.309, 5.519, 8.491], [1.357, 3.04, 11.352], [4.399, 8.269, 13.025], [3.852, 3.615, 14.708], [5.779, 4.464, 15.085], [2.917, 3.056, 21.867], [4.667, 4.47, 22.353], [8.021, 6.155, 17.577], [9.869, 2.919, 19.738], [4.667, 9.718, 22.367], [6.421, 5.582, 22.073], [6.392, 8.123, 19.683], [9.916, 3.053, 21.871], [1.167, 4.468, 22.353], [2.899, 8.347, 19.796], [9.817, 1.565, 18.046], [2.917, 0.33, 22.071], [9.972, 8.104, 19.716], [4.666, 8.344, 23.838], [1.086, 0.316, 18.084], [8.163, 3.095, 23.826], [2.928, 3.558, 16.428], [7.627, 5.074, 15.924], [9.918, 1.802, 23.455], [2.916, 8.304, 21.883], [4.663, 3.098, 23.824], [1.168, 9.716, 22.367], [4.701, 4.57, 16.899], [6.643, 4.888, 18.622], [9.796, 9.56, 18.385], [0.915, 5.338, 18.262], [1.332, 4.718, 16.327], [8.169, 4.468, 22.356], [1.166, 5.902, 23.884], [4.524, 1.793, 19.477], [4.668, 0.659, 23.883], [6.414, 3.058, 21.869], [6.414, 8.306, 21.883], [1.005, 4.278, 20.176], [8.271, 4.152, 20.337], [1.168, 0.658, 23.885], [1.17, 3.097, 23.824], [8.187, 1.692, 20.096], [2.917, 7.049, 23.462], [4.707, 4.231, 20.215], [8.172, 5.902, 23.887], [9.917, 0.325, 22.076], [6.419, 0.331, 22.073], [8.081, 9.463, 20.233], [6.999, 7.613, 13.335], [1.306, 1.747, 19.679], [1.356, 7.017, 19.45], [9.918, 5.58, 22.069], [9.915, 8.302, 21.882], [4.667, 5.904, 23.882], [6.587, 3.199, 19.736], [8.166, 9.716, 22.369], [6.417, 1.806, 23.454], [9.698, 4.314, 18.174], [2.9, 2.931, 19.841], [8.307, 8.014, 16.489], [2.072, 1.769, 16.93], [2.918, 1.807, 23.452], [3.001, 9.804, 18.316], [2.916, 5.583, 22.068], [1.147, 9.467, 20.205], [8.232, 7.051, 19.552], [8.2, 0.354, 18.644], [8.167, 0.657, 23.888], [9.919, 7.049, 23.462], [1.167, 8.344, 23.838], [6.419, 7.051, 23.464], [4.69, 9.443, 20.261], [8.162, 8.342, 23.84], [2.802, 4.368, 18.416], [2.94, 5.675, 12.951], [10.121, 8.328, 16.29], [10.149, 6.88, 17.621], [9.345, 3.034, 15.853], [4.827, 5.375, 18.582], [3.135, -0.107, 14.995], [0.367, 9.578, 10.438], [6.731, 8.915, 16.575], [6.616, 2.54, 15.396], [8.049, 2.86, 11.819], [6.309, 9.75, 18.378], [5.491, 8.854, 15.264], [4.335, 5.816, 10.974], [6.934, 2.091, 17.997], [6.328, 7.312, 17.752], [4.622, 0.206, 18.57], [4.901, 0.94, 16.794], [8.61, 6.281, 12.237]]}, "run_times": ["melt and quench of 2 cells with the learned potential PET-MAD, 64 runs (162 atoms): 2,363 to 5,085 s each on 4 vCPUs (AMD EPYC, Intel Xeon).", "r²SCAN relaxation, 128 runs (162 atoms): 105 to 721 s each on 16 vCPUs (AMD EPYC, Intel Xeon).", "HSE06 single point, 4 runs (162 atoms): 420 to 1,134 s each on 16 vCPUs (AMD EPYC, Intel Xeon)."]}